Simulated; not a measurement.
{"formula": "Ac(SeO4)Cl", "space_group": "C2/m", "property": "band gap", "method": {"name": "HSE06, without phonons or spin–orbit coupling, but for the values that name the coupling", "program": "dft", "known_error": "In our tests on crystals other than halides to which it gave 4 to 6 eV, HSE06 missed 14 measured band gaps by 0.4 eV on average, nearly always too narrow, and 28 edges of absorption by as much, either way."}, "notes": ["The change that spin–orbit coupling makes to the gap is from HSE06 made self-consistent with it."], "structure": {"cell": {"a": 10.514, "b": 7.601, "c": 7.052, "beta": 103.82}, "sites": [["Ac", "4i", 0.2271, 0, 0.1467], ["Se", "4i", 0.3653, 0, 0.7416], ["Cl", "4i", 0.0294, 0, 0.7661], ["O", "4i", 0.2857, 0, 0.5139], ["O", "4i", 0.4777, 0, 0.237], ["O", "8j", 0.1799, 0.3305, 0.1404]], "relaxed_in": "r²SCAN", "starting_structure": "a calculated one from the Alexandria database"}, "values": {"band_gap_eV": 4.94, "gap_type": "direct", "valence_top_at": "Γ", "conduction_bottom_at": "Γ", "least_direct_gap_eV": 4.94, "band_gap_with_spin_orbit_eV": 4.93, "least_direct_gap_with_spin_orbit_eV": 4.93}, "ground_state": {"method": "r²SCAN", "program": "dft", "energy_above_hull_meV_per_atom": 4, "band_gap_eV": 3.97, "band_gap_with_spin_orbit_eV": 3.96, "magnetic_order": "none"}, "run_times": {"this_property": ["HSE06 single point with band energies (14 atoms, 3×3×3 k-mesh, bands at 5 k-points): 18 s on 16 vCPUs (Intel Xeon).", "HSE06 single point (14 atoms, 18 k-points): 10 s on 16 vCPUs (Intel Xeon).", "HSE06+SOC single point (14 atoms, 18 k-points): 3.1 min on 32 vCPUs (Intel Xeon).", "Together these used 1.8 vCPU-hours."]}}